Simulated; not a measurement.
{"formula": "YPdGa2", "space_group": "Cmcm", "property": "optical response and colour of a metal", "method": {"name": "r²SCAN", "program": "dft", "known_error": "In our tests on 21 metals, its reflectance near 633 nm missed the measured one by 4 percentage points in the median, but by 19 to 28 in copper, TiN and AuAl₂, and in an earlier test by 38 in VN."}, "notes": ["The spectrum is that of independent particles, without local fields or spin–orbit coupling. The free electrons' damping isn't calculated, but taken as 0.1 eV. The transitions between bands are smeared by 0.1 eV, and their lifetimes, which would smooth peaks and dips, are left out.", "A reflectance is a flat surface's at normal incidence, and the colour is that of its mirror reflection in daylight. They and ε are means over polarisations. The film is free-standing and has that mean ε, and the sunlight is AM1.5G. The sphere is far smaller than the wavelength, and a value for a range is a mean over photon energy.", "The lowest plasmon is taken as the first energy at which ε₁ rises through zero with an ε₂ under 2, or under 5 if that zero is sharp. The strongest peak of energy loss can lie far higher. Over 8 eV ε₁ often grazes zero, so the plasmon can be many eV wide, and another zero could have counted. Its energy hasn't been tested against measurement."], "structure": {"cell": {"a": 4.407, "b": 10.122, "c": 6.573}, "sites": [["Y", "4c", 0, 0.0885, 0.25], ["Pd", "4c", 0, 0.7988, 0.25], ["Ga", "8f", 0, 0.3725, 0.0549]], "relaxed_in": "r²SCAN", "starting_structure": "a calculated one from the Materials Project"}, "values": {"unscreened_plasma_energy_of_free_electrons_eV": 4.4, "least_unscreened_plasma_energy_over_polarisations_eV": 4.29, "polarisation_of_plasmon_and_onset": "none, as they are those of the mean ε", "lowest_plasmon_eV": 13.89, "interband_onset_eV": null, "reflectance_percent": {"450 nm": 48, "550 nm": 52, "633 nm": 54, "650 nm": 54}, "permittivity_at_633_nm": {"ε1": -1.5, "ε2": 18}, "interband_ε2": {"0.5 eV": 32, "0.75 eV": 25, "1 eV": 29, "1.25 eV": 31, "1.5 eV": 25, "2 eV": 18, "3 eV": 10, "5 eV": 9.5}, "plasmonic_quality_−ε1/ε2_at_633_nm": 0.08, "colour_CIELAB": {"L*": 77, "a*": 0, "b*": 4, "C*": 4}, "sunlight_absorbed_by_an_opaque_piece_percent": 44, "daylight_through_a_10_nm_film_percent": 27, "width_of_hyperbolic_range_eV": 0.0, "absorption_of_a_small_sphere_in_water_um2_per_um3": {"400 to 700 nm": 18, "700 to 1350 nm": 5.7}, "mean_interband_ε2_from_800_to_2500_nm": 28}, "ground_state": {"method": "r²SCAN", "program": "dft", "energy_above_hull_meV_per_atom": 0, "magnetic_order": "none"}, "notes_on_the_results": {"notes": ["The free electrons' plasma energy is 4.40 eV (4.6 along a, 4.3 along b and 4.3 along c). The mean ε₁ first rises through zero at 0.90 eV, but with an ε₂ of 29 that is too damped to count as a plasmon. The lowest zero that is sharp, or has little loss, is the plasmon at 13.89 eV.", "Up to 8 eV, the mean ε₂ of the transitions between bands has a local peak of 32 at 1.2 eV. It is already over 1 at 0.3 eV, the lowest energy that is looked at, so no onset is given. A clear window, in which it stays under 1 just above the plasmon, is looked for only where the plasmon lies under 5 eV.", "At 633 nm, by axis, ε is 4.2 + 14i along a, −2.3 + 22i along b and −6.5 + 19i along c. Depending on the polarisation, it reflects 44% along a, 57% along b and 60% along c, a contrast of 17 points by the unrounded values.", "The absorption of a small sphere of it in water has no strong, clear peak between 0.5 and 5 eV, but rises to 57 μm² per μm³ by 5 eV. The sphere's plasmon needs ε₁ near −3.5 and a small ε₂.", "From 2.60 eV to 4.62 eV, ε₁ is negative for one polarisation and positive for another, and that is the widest of several such stretches. But to count as hyperbolic it has to be larger in size than ε₂ in both, and no such range is 0.05 eV wide. Within that stretch it comes nearest at 3.88 eV, where ε is 5.4 + 9.1i along a, −2.4 + 8.7i along b and −1.2 + 12i along c."]}, "run_times": {"this_property": ["r²SCAN single point with independent-particle optics (8 atoms, 480 k-points, 64 empty bands): 12 min on 4 vCPUs (AMD EPYC)."]}}